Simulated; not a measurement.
{"formula": "TlNp6O18", "space_group": "P1", "property": "magnetic ground state among collinear orders", "method": {"name": "r²SCAN+U (U = 1 eV on Np)", "program": "dft", "known_error": "Our tests don't give its error for the magnetic order of a compound of Np or Pu, and it can choose the wrong order, or give one to a crystal that really has none."}, "notes": ["The moments are spins alone, and a site's is that within a sphere whose radius is about 0.4 of its atom's shortest bond.", "A label such as Np1 counts that element's sites, in the structure's order.", "The values with spin–orbit coupling rest on a further run, with no atom moved and the spins started along c. All the others leave it out. A small change in an actinide's spin doesn't show that the coupling matters little.", "The moments on neptunium are the spins alone, without the orbital moment, which opposes the spin and is usually as large or larger. The real moments on neptunium, and their order, may be quite different, or they may vanish.", "With spin–orbit coupling a gap in r²SCAN+U is usually too narrow, so it needn't be nearer the real one than the gap without."], "caution": "Some of these results are doubtful; see the notes after them.", "values": {"magnetic_order": "ferrimagnetic", "kind_of_order_is_decided_in_this_method": true, "net_moment_μB_per_formula_unit": 1.0, "magnetisation_T": 0.026, "site_moments_μB": {"Np1": 1.62, "Np2": -0.95, "Np3": -0.99, "Np4": 0.95, "Np5": -0.93, "Np6": 0.95, "O2": 0.04, "O5": -0.05, "O6": 0.05, "O7": 0.03, "O8": -0.07, "O9": -0.08, "O10": 0.03, "O11": 0.05, "O12": -0.05, "O13": 0.03, "O16": 0.04, "O17": -0.04, "O18": -0.04}, "with_spin_orbit": {"sizes_of_spin_moments_μB": {"Np": {"from": 0.85, "to": 1.54}}, "net_spin_moment_μB_per_formula_unit": 0.99}, "without_it_on_the_same_k_points": {"sizes_of_spin_moments_μB": {"Np": {"from": 0.93, "to": 1.62}}, "net_spin_moment_μB_per_formula_unit": 1.0}, "list_of_orders": [{"order": "the ground state's order (spins opposed in all of the Np1–Np5 pairs at 4.00 Å, all of the Np2–Np6 pairs at 4.00 Å, all of the Np3–Np6 pairs at 4.01 Å and none of the Np1–Np4 pairs at 4.01 Å)", "energy_meV_per_magnetic_atom": -12.4}, {"order": "spins opposed in half of the Np1–Np5 pairs at 4.00 Å, half of the Np2–Np6 pairs at 4.00 Å, all of the Np3–Np6 pairs at 4.01 Å and all of the Np1–Np4 pairs at 4.01 Å", "energy_meV_per_magnetic_atom": -11.9}, {"order": "spins opposed in half of the Np1–Np5 pairs at 4.00 Å, half of the Np2–Np6 pairs at 4.00 Å, all of the Np3–Np6 pairs at 4.01 Å and none of the Np1–Np4 pairs at 4.01 Å", "energy_meV_per_magnetic_atom": -11.5}, {"order": "parallel spins", "energy_meV_per_magnetic_atom": 0}]}, "structure": {"cell": {"a": 8.019, "b": 8.03, "c": 8.165, "alpha": 91.87, "beta": 90.29, "gamma": 59.75}, "sites": [["Tl", "1a", 0.0092, -0.0602, 0.0298], ["Np", "1a", 0.4809, 0.0386, 0.7525], ["Np", "1a", 0.4826, 0.0381, 0.2525], ["Np", "1a", 0.4804, 0.5395, 0.2558], ["Np", "1a", 0.4805, 0.54, 0.7556], ["Np", "1a", 0.9805, 0.5403, 0.7563], ["Np", "1a", 0.9809, 0.5368, 0.2562], ["O", "1a", 0.1914, 0.6072, 0.8038], ["O", "1a", 0.1647, 0.2791, 0.7135], ["O", "1a", 0.2027, 0.6206, 0.2105], ["O", "1a", 0.2043, 0.2474, 0.2899], ["O", "1a", 0.3944, 0.8033, 0.7919], ["O", "1a", 0.3995, 0.856, 0.2204], ["O", "1a", 0.4242, 0.5836, 0.4888], ["O", "1a", 0.447, 0.1026, 0.9772], ["O", "1a", 0.5174, -0.0275, 0.5286], ["O", "1a", 0.5348, 0.4954, 0.0219], ["O", "1a", 0.5635, 0.2207, 0.2796], ["O", "1a", 0.5626, 0.2785, 0.7229], ["O", "1a", 0.7501, 0.4696, 0.2954], ["O", "1a", 0.7665, 0.8305, 0.2108], ["O", "1a", 0.7651, 0.4826, 0.7192], ["O", "1a", 0.799, 0.8055, 0.8033], ["O", "1a", 0.9792, 0.595, 0.48], ["O", "1a", 0.983, 0.481, 0.0313]], "relaxed_in": "r²SCAN+U (U = 1 eV on Np)", "starting_structure": "a guess, made by putting other elements into another crystal's structure, and relaxing or resizing it with learned potentials"}, "ground_state": {"method": "r²SCAN+U", "program": "dft", "energy_above_hull_meV_per_atom": 16}, "notes_on_the_results": {"notes": ["By their coarse meshes of k-points, the list's energies can be several meV off.", "The crystal's relaxation moved far from the starting structure.", "Spins are opposed in all of the Np1–Np5 pairs at 3.99 Å and in all of the Np2–Np6 pairs at 4.00 Å. The pairs that O bridges at over 140° are Np–O–Np at 4.01 Å (141 to 152°), 2/3 opposed; and Np–O–Np at 4.08 Å (154 to 158°), all opposed.", "This is the lowest state found from 47 collinear starts. The list's distances and energies, per Np, are from rougher runs with fewer k-points, on the structure relaxed from parallel spins. With the two compared states relaxed and with the full k-points, this state lies 12.7 meV per Np below parallel spins. The list leaves out further states, from −11.3 up.", "The electrons with a U may settle in several states, and this is the lowest that a search found in this cell."]}}